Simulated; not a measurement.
{"material": "RuAl(110) on IrSi(011) (MnP structure)", "family": "metal films on ceramics with which they would react", "design": {"metal": "RuAl(110)", "substrate": "IrSi(011)"}, "interface": "RuAl(110) on IrSi(011) (MnP structure)", "metal_structure": "caesium chloride", "model": "A clean film on a clean face, at 0 K. It is strained to a common cell with at least six of its atoms to a layer, and never to a smaller one or a multiple of that, even where the two lattices match, so it usually meets the face at many different sites. The work of adhesion is the work to part them, or twice the metal's surface energy if that is less. The contact angle follows from it by the Young–Dupré equation.", "method": "r²SCAN+rVV10 with PAW at 450 eV, in the DFT code. The learned potential PET-MAD searched for the face's reconstruction and the film's placing, and DFT relaxed the lowest that it found, with the ceramic's lower half held and the film's outer layers rigid. There is no dipole correction. Each material's crystal and surface energy, and an insulator's band edges, were calculated once beforehand, and aren't among this design's timed runs.", "check_against_measurements": {"summary": "This method failed its check. On 45 pairs that would react, changes in the work of adhesion were 1.3 J/m² from those of liquid drops, mostly read at second hand, where 0.45 was allowed and predicting none gives 0.94. Under half of the large changes had the right sign. The drops' works were divided by 0.78, for temperature. A real drop lies on the products of its reaction, while this film lies on the unreacted crystal. The angle was not scored, and the height and any barrier are unchecked.", "properties": {}}, "warnings": ["To fit the cell, the film is strained by over 7% in one direction, far more than a thick film would hold. The work to part is that strained film's, while the metal's surface energy, which sets the contact angle and caps the work of adhesion, is the unstrained one.", "The film is perfectly ordered, and none of its elements is let gather at a face. Its contact angle is only formal."], "work_of_adhesion_J_per_m2": 4.17, "work_to_part_J_per_m2": 4.17, "work_to_part_before_sides_relax_J_per_m2": 4.49, "work_to_part_by_PET_MAD_J_per_m2": 3.5, "given_back_as_sides_relax_J_per_m2": {"film": 0.12, "ceramic": 0.19}, "contact_angle_degrees": 57, "metal_surface_energy_J_per_m2": 2.7, "ceramic_surface_energy_mean_of_both_faces_J_per_m2": 2.0, "first_layer_above_highest_ceramic_atom_angstrom": 1.77, "first_layer_to_nearest_ceramic_atom": {"Al–Si": {"least_angstrom": 2.48, "mean_angstrom": 2.78, "film_atoms": 3, "film_atoms_near_the_least": 2, "near_means_within_angstrom": 0.35}, "Al–Ir": {"least_angstrom": 2.7, "mean_angstrom": 2.74, "film_atoms": 3, "film_atoms_near_the_least": 3, "near_means_within_angstrom": 0.35}, "Ru–Si": {"least_angstrom": 2.36, "mean_angstrom": 2.38, "film_atoms": 3, "film_atoms_near_the_least": 3, "near_means_within_angstrom": 0.35}, "Ru–Ir": {"least_angstrom": 2.81, "mean_angstrom": 2.84, "film_atoms": 3, "film_atoms_near_the_least": 3, "near_means_within_angstrom": 0.35}}, "in_the_top_angstrom_of_a_cell_of_the_bare_face": "2 Si and 4 Ir", "area_angstrom2": 39.0, "film_principal_strains": [0.0736, -0.033], "angle_as_laid_between_film_shortest_in_plane_bond_and_face_shortest_repeat_degrees": 0.0, "k_mesh": [5, 4, 1], "crystals": ["IrSi is indexed in Pnma, with a = 5.536 Å, b = 3.232 Å, c = 6.268 Å, as DFT relaxed it. It started from the Crystallography Open Database's entry 1527672, which PET-MAD relaxed first.", "RuAl is indexed in Pm-3m, with a = 2.977 Å, as DFT relaxed it. It started from the Crystallography Open Database's entry 1527371, which PET-MAD relaxed first."], "structure_relaxed_by_PET_MAD": {"cell_angstrom": [[5.536, 0.0, 0.0], [0.0, 7.052, 0.0], [0.0, 0.0, 26.202]], "elements": ["Si", "Si", "Ir", "Ir", "Ir", "Ir", "Si", "Si", "Si", "Si", "Ir", "Ir", "Ir", "Ir", "Si", "Si", "Si", "Si", "Ir", "Ir", "Ir", "Ir", "Si", "Si", "Al", "Al", "Al", "Ru", "Ru", "Ru", "Al", "Al", "Al", "Ru", "Ru", "Ru", "Al", "Al", "Al", "Ru", "Ru", "Ru", "Al", "Al", "Al", "Ru", "Ru", "Ru"], "positions_angstrom": [[4.542, 5.687, 5.501], [3.764, 2.162, 5.5], [0.044, 0.661, 6.12], [2.728, 4.188, 6.122], [5.46, 3.663, 6.328], [2.848, 0.137, 6.325], [1.053, 5.709, 6.996], [1.719, 2.183, 6.997], [4.516, 0.158, 8.15], [3.79, 3.684, 8.152], [0.01, 2.192, 8.902], [2.758, 5.718, 8.902], [5.531, 5.217, 9.188], [2.781, 1.738, 9.148], [1.024, 0.217, 9.887], [1.713, 3.71, 9.99], [3.829, 5.129, 11.011], [4.554, 1.666, 11.011], [0.093, 3.735, 11.933], [2.702, 0.16, 11.646], [5.47, 6.649, 11.951], [2.897, 3.091, 12.026], [1.014, 1.616, 12.64], [1.884, 5.254, 12.631], [4.226, 6.985, 14.413], [5.986, 4.605, 14.547], [7.977, 9.358, 14.587], [7.035, 6.974, 14.319], [3.359, 4.613, 14.367], [5.079, 9.359, 14.349], [6.071, 8.164, 16.477], [7.932, 5.805, 16.486], [4.232, 10.508, 16.536], [5.154, 5.826, 16.517], [6.995, 10.513, 16.535], [3.321, 8.139, 16.522], [4.233, 6.983, 18.597], [6.078, 4.632, 18.597], [7.923, 9.333, 18.597], [7.001, 6.983, 18.597], [3.31, 4.632, 18.597], [5.155, 9.333, 18.597], [6.078, 8.158, 20.702], [7.923, 5.808, 20.702], [4.233, 10.509, 20.702], [5.155, 5.808, 20.702], [7.001, 10.509, 20.702], [3.31, 8.158, 20.702]]}, "structure_relaxed_by_DFT": {"cell_angstrom": [[5.536, 0.0, 0.0], [0.0, 7.052, 0.0], [0.0, 0.0, 26.202]], "elements": ["Si", "Si", "Ir", "Ir", "Ir", "Ir", "Si", "Si", "Si", "Si", "Ir", "Ir", "Ir", "Ir", "Si", "Si", "Si", "Si", "Ir", "Ir", "Ir", "Ir", "Si", "Si", "Al", "Al", "Al", "Ru", "Ru", "Ru", "Al", "Al", "Al", "Ru", "Ru", "Ru", "Al", "Al", "Al", "Ru", "Ru", "Ru", "Al", "Al", "Al", "Ru", "Ru", "Ru"], "positions_angstrom": [[4.542, 5.687, 5.501], [3.764, 2.162, 5.5], [0.044, 0.661, 6.12], [2.728, 4.188, 6.122], [5.46, 3.663, 6.328], [2.848, 0.137, 6.325], [1.053, 5.709, 6.996], [1.719, 2.183, 6.997], [4.516, 0.158, 8.15], [3.79, 3.684, 8.152], [0.01, 2.192, 8.902], [2.758, 5.718, 8.902], [5.524, 5.221, 9.193], [2.784, 1.751, 9.162], [1.047, 0.228, 9.844], [1.701, 3.717, 9.95], [3.814, 5.138, 11.008], [4.572, 1.671, 11.015], [0.063, 3.752, 11.971], [2.728, 0.185, 11.651], [5.519, 6.614, 11.865], [2.857, 3.076, 11.977], [0.983, 1.606, 12.607], [1.892, 5.252, 12.61], [4.204, 6.957, 14.326], [5.982, 4.59, 14.508], [7.972, 9.327, 14.541], [7.014, 6.961, 14.286], [3.376, 4.558, 14.313], [5.06, 9.346, 14.328], [6.064, 8.142, 16.44], [7.923, 5.778, 16.438], [4.221, 10.489, 16.494], [5.134, 5.811, 16.44], [6.984, 10.492, 16.471], [3.319, 8.112, 16.452], [4.226, 6.965, 18.525], [6.071, 4.614, 18.525], [7.916, 9.316, 18.525], [6.994, 6.965, 18.525], [3.303, 4.614, 18.525], [5.148, 9.316, 18.525], [6.071, 8.14, 20.63], [7.916, 5.79, 20.63], [4.226, 10.491, 20.63], [5.148, 5.79, 20.63], [6.994, 10.491, 20.63], [3.303, 8.14, 20.63]]}, "notes_on_the_results": {"warnings": ["The ceramic itself would cleave for less than the work of adhesion, at 4.00 J/m².", "By PET-MAD's energies of known phases, these two would react, by 0.14 eV an atom. This is their contact before any new phase has grown."]}, "run_times": ["search of a film's placings with PET-MAD (48 atoms): 54 s on 16 vCPUs (AMD EPYC).", "r²SCAN+rVV10 relaxation of a slab, 5 runs (24 to 48 atoms): 39 to 165 s each on 16 vCPUs (Intel Xeon)."]}